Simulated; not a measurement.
{"series": "Guests making the same hops into vacancies of amorphous Ru₇₀Ta₃₀, in which only the guest changes", "guest": "K", "host": "amorphous Ru₇₀Ta₃₀", "what": "One K atom on a site of Ru, hopping into a vacancy of that site's element beside it. A real glass needn't diffuse by vacancies, which can close up, above all when it's warm.", "method": "Plane-wave PAW DFT in our DFT code, in neutral cells at the host's own lattice, with a Gaussian smearing of 0.1 eV and no vibrational terms. r²SCAN relaxed the atoms to about 0.025 eV/Å, and ran climbing-image elastic bands to 0.06, at the one k-point (¼, ¼, ¼) and without the program's default test that a top has only one unstable direction. Its energies are single points with a search for lower electronic states, on a shifted 2×2×2 mesh, with a smooth cutoff centred on 510 eV, and are extrapolated to no smearing. PBEsol and RPBE have the same structures, scaled to the host's volume in that functional, with no relaxation or search of their own, so a very low barrier can come out negative. They start from r²SCAN's state, or for a foreign guest from V to Ni afresh, with a moment on it.", "search": "The learned potential PET-MAD-S 1.6 tried 24 random vacancies, each with up to three of its nearest like atoms. 16 stayed open at both ends of a hop with a barrier, and each took its easiest such hop. r²SCAN ran 12 of them for the host's own atom, and these are among those that it confirmed. So they aren't a fair sample of all its sites, and probably favour that atom over a guest. A guest starts from that atom's band. The potential also relaxed three bowed paths for it, and r²SCAN ran the lowest that went another way, if that was about as low. Other neighbours' hops, and the vacancy's way back round the guest, weren't tried.", "definitions": "The substitution energy is that of exchanging a host atom for the guest, with both elements as reservoirs. It and the binding count from any lower state to which the host relaxed once its atom was put back (host_settled_by_eV). A vacancy's formation energy is against its own element too. The binding is positive where the guest makes the vacancy cheaper to form. The barrier is the path's top over its start. The activation over the host's own atom is the guest's barrier, less that atom's on the same hop and less the binding. An element's reference is its crystal, relaxed in each functional: body-centred cubic K; hexagonal close-packed Ru. A rate is (kT/h) exp(−barrier/kT), with that prefactor assumed, for a guest that is already at the start. It ignores the hop back, and so is no rate of diffusion. Neighbours lie within 0.45 Å of the sum of the two covalent radii. Charges and volumes are Bader's, and are null where the program warned of unstable basins at or beside the guest, and for Be, whose charges proved erratic. Moments are Hirshfeld's, and in a host that is otherwise no magnet a small one on the cell alone may be an artefact. atoms_near lists those within 3.6 Å of the guest, by their x, y and z from it in Å. band is at the one k-point, and gives each image's distance of the guest from its start in Å, and its energy in eV. Of the other bands, an unfinished one was usually stopped as too high, so its top is no saddle, and one to no well ends under 0.05 eV below its top. band's_warnings are the program's own codes. estimated_change_at_a_relaxed_volume_eV comes from the pressures and the bulk modulus, and isn't included in any value.", "lab_check": "This missed its check. In 14 cases in glasses of metals alone, changes between guests in the main method's mean activation over the host's own atom were set against those in measured activation energies of diffusion (Hahn et al., 1987; Dörner and Mehrer, 1991; Sharma et al., 1994; Faupel et al., 2003). They were off by a mean of 0.28 eV, or 99% of their measured size, and 3 of the 6 over 0.3 eV had the right sign. No barrier, binding, substitution energy or vacancy's energy was checked by itself.", "known_errors": "Sites differ, and one guest's barriers in one host scatter by a median 60% of their mean. A missed path leaves a barrier too high. Twice as many bowed paths from another seed moved 48 barriers by a mean of 0.000 eV (0.0% of their mean size). Going from the one k-point to the mesh moved 1309 barriers of voids and vacancies by a mean of 0.05 eV (5% of their mean size), and a 3×3×3 mesh then moved 16 voids' barriers by a mean of 0.02 eV (1% of their mean size). VASP's r²SCAN, on the same structures, differed from 23 barriers by a mean of 0.005 eV (0.5% of their mean size). The test of a top's order left 13 voids' barriers unchanged, 12 of them in metallic glasses. Three more, in trial cells of nitrides, gave no comparison, as the repeat found a lower start. No larger cell was tried.", "the_host": {"cells": "3 periodic cells with no surface, chosen from four or five for a low energy and no strong Bragg peak, though so small a cell can be partly ordered or demixed. Learned potentials quenched them from the melt (NEP89, under 1 GPa, at about 100 K/ps; PET-MAD-S 1.6 at about 60 K/ps). The learned PET-MAD-S 1.6 annealed each briefly and kept whichever of 460 or more local disturbances, swaps of unlike atoms among them, lowered it, and r²SCAN relaxed it to about zero stress. Such a glass can still settle further, and a deposited film can be more porous, less pure or crystalline.", "atoms_in_a_cell": {"Ru": 70, "Ta": 30}, "in_r²SCAN_without_spin": {"density_g_cm3": 13.65, "one_cell's_rough_bulk_modulus_GPa": 280, "states_at_the_Fermi_level_per_eV_and_atom": 0.82, "mean_Bader_charges_e": {"Ru": -0.55, "Ta": 1.28}}}, "over_the_hops": {"on_Ru_sites": {"substitution_energy_eV": {"count": 4, "mean": {"r²SCAN": 5.4, "PBEsol": 5.31, "RPBE": 5.51}, "r²SCAN's_range": [4.73, 6.2], "r²SCAN's_standard_error": 0.31, "methods'_agreement_beyond_0.05_eV": {"on_each_member's_sign": {"agree": 4, "disagree": 0}, "on_each_pair's_order": {"agree": 6, "disagree": 0}}}, "binding_to_the_vacancy_eV": {"count": 1, "mean": {"r²SCAN": 2.85, "PBEsol": 2.76, "RPBE": 2.78}, "methods'_agreement_beyond_0.05_eV": {"on_each_member's_sign": {"agree": 1, "disagree": 0}}}, "barrier_eV": {"count": 1, "mean": {"r²SCAN": 0.32, "PBEsol": 0.27, "RPBE": 0.29}, "methods'_agreement_beyond_0.05_eV": {"on_each_member's_sign": {"agree": 1, "disagree": 0}}}, "activation_over_the_host's_own_atom_eV": {"count": 1, "mean": {"r²SCAN": -3.22, "PBEsol": -3.05, "RPBE": -3.05}, "methods'_agreement_beyond_0.05_eV": {"on_each_member's_sign": {"agree": 1, "disagree": 0}}}}}, "hops": [{"hop": 1, "cell": 1, "between_sites_of": "Ru", "no_barrier": "From both sites the guest relaxed to within 1 Å of one place, so it makes no hop between them.", "no_binding": "The guest's places with and without the vacancy are 1.4 Å apart, so the difference between two sites might count as binding.", "doubts": ["At the start, the guest lies over 1 Å from its place in the hop of the host's own atom."], "substitution_energy_eV": {"r²SCAN": 5.51, "PBEsol": 5.46, "RPBE": 5.61}, "barrier_of_the_host's_own_atom_eV": {"r²SCAN": 0.1, "PBEsol": 0.12, "RPBE": 0.08}, "vacancy's_formation_energy_with_no_guest_eV": {"r²SCAN": 2.26, "PBEsol": 2.39, "RPBE": 2.13}, "in_r²SCAN": {"with_no_vacancy": {"distance_from_the_site_Å": 0.7, "neighbours": {"Ru": {"count": 11, "shortest_Å": 2.64, "mean_Å": 3.14}, "Ta": {"count": 5, "shortest_Å": 2.83, "mean_Å": 3.14}}, "charge_e": 0.49, "volume_Å³": 12.8, "moment_μB": 0.0}, "at_the_start": {"neighbours": {"Ru": {"count": 14, "shortest_Å": 2.57, "mean_Å": 3.4}, "Ta": {"count": 6, "shortest_Å": 2.84, "mean_Å": 3.31}}, "charge_e": 0.55, "volume_Å³": 14.0, "moment_μB": 0.0, "atoms_near": "Ru 2.34 0.35 -0.99; Ru -1.95 1.96 -0.08; Ta -2.62 -1.01 0.43; Ru -1.04 1.36 2.33; Ta -0.11 -2.65 -1.39; Ru 2.24 -2.13 -0.30; Ta 1.93 1.98 1.52; Ru -0.67 -3.13 0.89; Ta 1.06 2.97 -1.29; Ru -0.74 -1.35 3.06; Ru 2.92 -0.43 1.78; Ru -2.81 0.49 -2.00"}}}, {"hop": 2, "cell": 1, "between_sites_of": "Ru", "no_barrier": "From both sites the guest relaxed to within 1 Å of one place, so it makes no hop between them.", "no_binding": "The guest's places with and without the vacancy are 1.2 Å apart, so the difference between two sites might count as binding.", "doubts": ["At the start, the guest lies over 1 Å from its place in the hop of the host's own atom."], "substitution_energy_eV": {"r²SCAN": 4.73, "PBEsol": 4.66, "RPBE": 4.92}, "barrier_of_the_host's_own_atom_eV": {"r²SCAN": 0.73, "PBEsol": 0.59, "RPBE": 0.6}, "vacancy's_formation_energy_with_no_guest_eV": {"r²SCAN": 1.23, "PBEsol": 1.34, "RPBE": 1.17}, "in_r²SCAN": {"with_no_vacancy": {"distance_from_the_site_Å": 0.2, "neighbours": {"Ru": {"count": 12, "shortest_Å": 2.62, "mean_Å": 3.15}, "Ta": {"count": 5, "shortest_Å": 2.75, "mean_Å": 3.2}}, "charge_e": 0.49, "volume_Å³": 12.7, "moment_μB": 0.0}, "at_the_start": {"neighbours": {"Ru": {"count": 13, "shortest_Å": 2.83, "mean_Å": 3.35}, "Ta": {"count": 5, "shortest_Å": 2.71, "mean_Å": 3.14}}, "charge_e": 0.56, "volume_Å³": 14.1, "moment_μB": 0.0, "atoms_near": "Ta 1.85 0.52 1.90; Ru -0.53 -0.49 -2.73; Ru -0.94 1.17 2.51; Ta -1.87 -2.04 -1.05; Ta 1.85 0.65 -2.34; Ru -2.93 0.49 0.82; Ta -2.52 1.23 -1.50; Ru 1.96 -1.98 -1.55; Ru -1.95 -1.70 1.87; Ru 3.31 -0.12 -0.28; Ru 2.15 2.58 -0.59; Ru 0.61 3.04 1.55; Ru 2.38 -2.39 0.92; Ru -0.21 3.41 -0.97; Ru -1.89 2.94 0.76"}}}, {"hop": 3, "cell": 2, "between_sites_of": "Ru", "doubts": ["At the start, the guest lies over 1 Å from its place in the hop of the host's own atom."], "barrier_eV": {"r²SCAN": 0.32, "PBEsol": 0.27, "RPBE": 0.29}, "end_over_start_eV": {"r²SCAN": -0.21, "PBEsol": -0.33, "RPBE": -0.26}, "substitution_energy_eV": {"r²SCAN": 6.2, "PBEsol": 6.13, "RPBE": 6.29}, "binding_to_the_vacancy_eV": {"r²SCAN": 2.85, "PBEsol": 2.76, "RPBE": 2.78}, "activation_over_the_host's_own_atom_eV": {"r²SCAN": -3.22, "PBEsol": -3.05, "RPBE": -3.05}, "barrier_of_the_host's_own_atom_eV": {"r²SCAN": 0.7, "PBEsol": 0.56, "RPBE": 0.57}, "vacancy's_formation_energy_with_no_guest_eV": {"r²SCAN": 2.41, "PBEsol": 2.62, "RPBE": 2.3}, "log10_of_the_hop's_rate_per_s": {"100 °C": {"r²SCAN": 8.5, "PBEsol": 9.2, "RPBE": 8.9, "spread": 0.7}, "400 °C": {"r²SCAN": 10.7, "PBEsol": 11.1, "RPBE": 10.9, "spread": 0.4}}, "in_r²SCAN": {"with_no_vacancy": {"distance_from_the_site_Å": 0.4, "neighbours": {"Ru": {"count": 11, "shortest_Å": 2.57, "mean_Å": 2.98}, "Ta": {"count": 4, "shortest_Å": 2.76, "mean_Å": 3.22}}, "charge_e": 0.45, "volume_Å³": 12.2, "moment_μB": 0.0}, "at_the_start": {"neighbours": {"Ru": {"count": 12, "shortest_Å": 2.61, "mean_Å": 3.21}, "Ta": {"count": 6, "shortest_Å": 3.05, "mean_Å": 3.47}}, "charge_e": 0.58, "volume_Å³": 14.1, "moment_μB": 0.0, "atoms_near": "Ru -1.20 -1.09 2.05; Ru -0.08 -2.19 -1.82; Ru -0.40 2.46 -1.54; Ru 1.74 -1.74 1.60; Ta 2.12 1.68 -1.40; Ru 0.51 3.01 0.73; Ru -2.07 2.34 0.51; Ta -0.32 0.32 -3.22; Ru -2.36 -2.34 0.11; Ru -3.29 0.06 0.60; Ru 1.98 -0.97 -2.58; Ta -1.46 1.33 2.81; Ru 3.41 -0.58 -0.39; Ru 0.96 -0.12 3.36; Ta 2.98 1.05 1.69; Ta -0.11 -3.55 0.56"}, "at_the_top": {"neighbours": {"Ru": {"count": 12, "shortest_Å": 2.68, "mean_Å": 3.25}, "Ta": {"count": 7, "shortest_Å": 2.96, "mean_Å": 3.53}}, "charge_e": 0.57, "volume_Å³": 14.2, "moment_μB": 0.0, "atoms_near": "Ru -0.97 -1.06 2.26; Ru 0.06 -2.27 -1.54; Ru 1.06 2.04 1.73; Ta 2.27 1.59 -1.04; Ru -1.89 2.24 0.95; Ta -0.23 -0.01 -3.13; Ru 1.92 -1.70 1.86; Ru 0.14 3.20 -0.25; Ru -2.20 -2.39 0.33; Ru -3.14 -0.04 1.02; Ru 2.16 -1.05 -2.32; Ta -2.22 2.26 -1.60; Ta 0.07 -3.45 0.87"}, "moving_most_across_the_top": "Ru, 2.9 Å from the guest", "at_the_end": {"neighbours": {"Ru": {"count": 12, "shortest_Å": 2.7, "mean_Å": 3.29}, "Ta": {"count": 6, "shortest_Å": 3.06, "mean_Å": 3.45}}, "charge_e": 0.57, "volume_Å³": 14.4, "moment_μB": 0.0}, "jump_Å": 1.18, "neighbours_left_behind": 4, "other_atoms_that_moved_over_1_Å": ["Ru 1.6", "Ru 1.3", "Ta 1.1"], "band": [[0.0, 0.0], [0.0, 0.09], [0.1, 0.18], [0.1, 0.2], [0.1, 0.22], [0.2, 0.19], [0.3, 0.32], [0.6, 0.2], [0.8, 0.06], [1.0, -0.08], [1.2, -0.18]], "moved_with_spin": false, "rise_in_the_cell's_pressure_from_start_to_top_GPa": -0.1, "estimated_change_at_a_relaxed_volume_eV": {"barrier": 0.0}}, "notes_on_the_results": {"doubts": ["At the end, a host atom lies over 1 Å from its place in the hop of the host's own atom."]}}, {"hop": 4, "cell": 3, "between_sites_of": "Ru", "no_barrier": "From both sites the guest relaxed to within 1 Å of one place, so it makes no hop between them.", "no_binding": "The guest's places with and without the vacancy are 3.7 Å apart, so the difference between two sites would count as binding.", "doubts": ["At the start, the guest lies over 1 Å from its place in the hop of the host's own atom."], "substitution_energy_eV": {"r²SCAN": 5.15, "PBEsol": 5.01, "RPBE": 5.23}, "barrier_of_the_host's_own_atom_eV": {"r²SCAN": 0.39, "PBEsol": 0.33, "RPBE": 0.33}, "vacancy's_formation_energy_with_no_guest_eV": {"r²SCAN": 1.48, "PBEsol": 1.52, "RPBE": 1.36}, "in_r²SCAN": {"with_no_vacancy": {"distance_from_the_site_Å": 0.9, "neighbours": {"Ru": {"count": 11, "shortest_Å": 2.65, "mean_Å": 3.15}, "Ta": {"count": 5, "shortest_Å": 2.74, "mean_Å": 3.08}}, "charge_e": 0.53, "volume_Å³": 13.2, "moment_μB": 0.0}, "at_the_start": {"neighbours": {"Ru": {"count": 10, "shortest_Å": 2.73, "mean_Å": 3.23}, "Ta": {"count": 6, "shortest_Å": 2.89, "mean_Å": 3.25}}, "charge_e": 0.53, "volume_Å³": 14.1, "moment_μB": 0.0, "atoms_near": "Ru 2.02 -1.67 0.75; Ru -0.86 -2.47 1.17; Ta -1.94 -0.64 -2.05; Ta -1.18 2.26 1.41; Ru 0.52 -0.49 -2.89; Ta -0.81 2.24 -2.05; Ta 2.90 1.23 0.22; Ta 1.28 -0.20 2.93; Ru 1.15 2.93 -0.57; Ru 0.62 -2.88 -1.50; Ru -1.70 -0.84 2.76; Ru -2.91 1.54 -0.72; Ru -3.29 -0.96 0.35; Ru 2.70 -1.37 -1.83; Ru 1.36 2.31 2.35"}}}], "run_times": ["r²SCAN relaxations and elastic bands in our DFT code, for a hop into a vacancy, 3 runs (99 atoms): 30 to 74 s each on one H200.", "searches for lower electronic states, and single points in r²SCAN, PBEsol and RPBE, in our DFT code, 6 runs (99 to 100 atoms): 44 to 164 s each on one H200.", "a search for paths on the learned potential PET-MAD-S 1.6, 4 runs (99 atoms): 48 to 610 s each on 4 vCPUs (AMD EPYC, Intel Xeon).", "r²SCAN relaxations and elastic bands in our DFT code, for a hop into a vacancy, 5 runs (99 atoms): 18 to 61 s each on one H100.", "searches for lower electronic states, and single points in r²SCAN, PBEsol and RPBE, in our DFT code, 9 runs (99 to 100 atoms): 49 to 165 s each on one H100.", "r²SCAN relaxations in our DFT code, of a guest on the host's site, 4 runs (100 atoms): 315 to 416 s each on 8 vCPUs (AMD EPYC 9755).", "r²SCAN relaxation of an element's crystal in our DFT code, 2 runs (1 to 2 atoms): 8 to 12 s each on 8 vCPUs (AMD EPYC).", "PBEsol relaxation of an element's crystal in our DFT code, 2 runs (1 to 2 atoms): 7 to 9 s each on 8 vCPUs (AMD EPYC).", "RPBE relaxation of an element's crystal in our DFT code, 2 runs (1 to 2 atoms): 8 s each on 8 vCPUs (AMD EPYC)."]}